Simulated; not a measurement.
{"formula": "Na4MgCdPb2", "space_group": "P-6m2", "property": "band gap", "method": {"name": "HSE06, without phonons or spin–orbit coupling, but for the values that name the coupling", "program": "dft", "known_error": "In our tests HSE06 closed several narrow gaps, of up to 0.3 eV, and an optical one of 0.75 eV. A zero can also be false where the real crystal has a lower symmetry."}, "caution": "The crystal's structure or ground state is in some doubt; see the notes after the results.", "structure": {"cell": {"a": 5.099, "c": 10.134}, "sites": [["Na", "2g", 0, 0, 0.3311], ["Na", "2h", "1/3", "2/3", 0.1682], ["Mg", "1e", "2/3", "1/3", 0], ["Cd", "1f", "2/3", "1/3", 0.5], ["Pb", "1a", 0, 0, 0], ["Pb", "1d", "1/3", "2/3", 0.5]], "relaxed_in": "r²SCAN", "starting_structure": "a calculated one from the Open Quantum Materials Database"}, "values": {"band_gap_eV": 0.0, "band_gap_with_spin_orbit_eV": 0.0}, "ground_state": {"method": "r²SCAN", "program": "dft", "energy_above_hull_meV_per_atom": 0, "band_gap_eV": 0.0, "band_gap_with_spin_orbit_eV": 0.0, "magnetic_order": "none"}, "notes_on_the_results": {"notes": ["The valence and conduction bands overlap, by at least 0.07 eV.", "When HSE06 is made self-consistent with spin–orbit coupling, any gap is still under 0.05 eV.", "The remaining notes are on the crystal's structure and ground state.", "The ground state's bands, in r²SCAN, touch or overlap only slightly, and that functional can close a real gap."]}, "run_times": {"this_property": ["HSE06 single point with band energies (8 atoms, 81 k-points, bands at 6 k-points): 34 s on 16 vCPUs (Intel Xeon).", "HSE06+SOC single point with band energies (8 atoms, 81 k-points, bands at 1 k-point): 2.2 min on 32 vCPUs (Intel Xeon).", "Together these used 79 vCPU-minutes."]}}